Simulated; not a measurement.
{"title": "Cl₂ breaking its Cl–Cl bond, on bare NiAl(110)", "sort": "an etchant's dissociation", "process": "chemical etching, by neutral molecules or atoms in a vacuum, with no ions, light or solvent", "equation": "the surface + Cl₂(g) → 2 Cl (each on 1 Al and 2 Ni)", "notation": "A star marks an atom that is bound to the rest of the solid, a dot a dangling bond, and (g) one molecule or atom in the gas.", "surface": "bare NiAl(110).", "molecules": ["Cl₂, chlorine"], "series": [{"series": "A molecule breaks one of its bonds on a bare surface (the surface: bare NiAl(110))", "what_changes": "the etchant", "here": "Cl₂"}, {"series": "A molecule breaks one of its bonds on a bare surface (the etchant: Cl₂)", "what_changes": "the surface and its site", "here": "bare NiAl(110)"}], "method": {"slab": "The slab was cut from the bulk crystal, with 4 atomic layers. The lowest 2 are held at the bulk's places. For this record DFT relaxed all but the 32 held atoms of the slab's 64 (Al₃₂Ni₃₂), in a periodic cell of 11.43 by 9.90 Å at 125° (0.92 nm²) that is 22.5 Å high.", "dft": "Plane-wave PAW DFT, with a cutoff of 510 eV (around which the plane waves fade out), a 3×3 mesh of k-points centred on Γ, Gaussian smearing of 0.2 eV and a dipole correction. Each gas is one molecule in a box, at the same cutoff. Structures were converged on r²SCAN+rVV10's own forces, to 0.03 eV/Å unless a doubt says otherwise, by our optimiser, in which a learned potential only chooses the next point. Each energy is then a single point with a search for lower electronic states, magnetic ones included. The values in rev-vdW-DF2 and RPBE are such single points on r²SCAN+rVV10's structures, and not those methods' own minima or saddles. RPBE has no dispersion term, so can put a state that dispersion binds, as it does a large adsorbed molecule, far too high. The values on a finer k-mesh are single points on the same structures.", "search": "Paths were searched with the potential PET-MAD (PET-MAD-S 1.6, learned from r²SCAN without spin), with D3(BJ) added. From 8 choices of reacting atoms it relaxed 80 poses with the bonds half made, tried to climb from 16 of them to saddles, and drove the bonds from 10 other starts, and found 10 paths, repeats included. The choices were of these sorts: with only Cl drawn to Al; with only Cl drawn to Ni; with Cl drawn to Al and Cl to Al; with Cl drawn to Ni and Cl to Al; with Cl drawn to Al and Cl to Ni; with Cl drawn to Ni and Cl to Ni. One of the lowest paths was then tried in DFT. A lower path, or another reaction altogether, may exist. Any barrier between the gas and the path's start wasn't searched for in DFT. Beside those counts, a second search from 40 new starts, with another learned potential, offered DFT no further path. The lowest product was sought from poses of the whole gas, and then by 383 relaxations in another learned potential, with the fragments set down at random sites or as in like cases' products. DFT relaxed 6 of the forms that those searches gave. The times that are listed leave out those searches' runs on the potentials.", "zero_point_terms": "They are harmonic, from the vibrations of 4 atoms at and around the reacting bonds, with all the others held."}, "known_errors": ["This sort of step hasn't been checked against measurements. Where 17 saddles from the same search were set against experiments, mostly for small molecules on silicon and metals, r²SCAN+rVV10's energy from the gas was off by 0.38 eV on average (70% of their mean size), and too low in 16. In a related check of 14 measured bonds of H, O, Cl and I atoms to metals, r²SCAN+rVV10 overbound by a mean 12% (28% in the four with a halogen), where RPBE erred by 5%.", "In a random 44 steps with a whole barrier, a harder search from another seed moved that by a mean 0.04 eV (3%), and lowered no highest saddle by over 0.05 eV, but in two it found only a barrier 0.3 or 0.5 eV (5 or 48%) higher. Of eight with a partial or stray path, it lowered one by 1.05 eV (75% of those barriers' mean). Of 11 with no barrier, it gave a saddle in one. ", "Energies are electronic ones, extrapolated to no smearing, with no zero-point, thermal or entropy terms and no spin–orbit coupling. They hold for this slab and coverage, and the slab's size wasn't varied for this case."], "reacting_bonds": {"mechanism_searched": "One Cl–Cl bond parts. The halves were drawn towards open atoms of the surface, but are free to end anywhere, or to part further.", "site_and_mechanism": "with Cl drawn to Al and Cl to Al", "bonds_to_break": ["Cl65–Cl66"], "pairs_that_the_search_drew_together": ["Al57–Cl65", "Al59–Cl66"]}, "outcome": "No barrier was found along this path. DFT followed it downhill to the reacted state. It starts 0.22 eV below the reactants apart, with the gas's nearest atom 3.7 Å from one of the surface's.", "values": [{"quantity": "barrier from the path's start to its end", "definition": "No saddle was found, in r²SCAN+rVV10. The other methods didn't test that.", "eV": {"r²SCAN+rVV10": 0.0}}, {"quantity": "reaction energy", "definition": "The energy of the path's end less that of the reactants apart. It's negative where the step releases energy. The product is the minimum in which this path ends, and may not be the lowest.", "eV": {"r²SCAN+rVV10": -4.23, "rev-vdW-DF2": -3.73, "RPBE": -2.84, "r²SCAN+rVV10 on a finer k-mesh": -4.22}, "agreement": "The slab's 2 methods with dispersion agree on the sign, and span 0.50 eV, or 12% of r²SCAN+rVV10's value. RPBE, without dispersion, has the same sign as r²SCAN+rVV10.", "zero_point_term_to_add_eV": {"r²SCAN+rVV10": 0.03}}], "notes": ["A separate search over sites and conformers found no product of this equation alone that lies more than 0.05 eV below this path's."], "states": {"about": "All of these are r²SCAN+rVV10's, unless a key names another method. An atom's number is its place in the cell, and a bonded neighbour is any atom within about 1.3 times the sum of the covalent radii, which at a saddle can be a mere contact. Energies count from the surface before the step, with any arriving gas far away. Where a molecule has no bound empty level, its LUMO is a state of its box. The dipole is the whole cell's, and is positive where its positive end is on top.", "in_order": [{"state": "the surface before the step", "is": "a minimum", "bonded_neighbours_Å": {"Al57": "Ni54 2.48, Ni51 2.48, Ni49 2.48, Ni52 2.48, Ni38 2.56, Ni36 2.56, Al59 2.86, Al63 2.86, Al41 2.91, Al44 2.91", "Al59": "Ni51 2.48, Ni53 2.48, Ni56 2.48, Ni54 2.48, Ni40 2.56, Ni38 2.56, Al57 2.86, Al61 2.86, Al46 2.91, Al43 2.91"}, "bader_charges_e": {"Al57": 1.51, "Al59": 1.51}, "work_function_eV": 4.87, "dipole_e_Å": 0.08}, {"state": "the arriving gas", "is": "a molecule of Cl₂", "lengths_Å": {"Cl65–Cl66": 1.99}, "bonded_neighbours_Å": {"Cl65": "Cl66 1.99", "Cl66": "Cl65 1.99"}, "bader_charges_e": {"Cl65": 0.0, "Cl66": 0.0}, "homo_lumo_gap_eV": {"r²SCAN+rVV10": 3.47}}, {"state": "the path's start", "is": "no minimum, but the point from which DFT's free relaxation began, as the potential's search placed it", "energy_eV": -0.22, "lengths_Å": {"Cl65–Cl66": 2.0, "Al57–Cl65": 4.2, "Al59–Cl66": 3.69}}, {"state": "the path's end", "is": "a minimum", "energy_eV": -4.23, "lengths_Å": {"Cl65–Cl66": 3.79, "Al57–Cl65": 2.3, "Al59–Cl66": 2.3}, "bonded_neighbours_Å": {"Al57": "Cl65 2.30, Ni52 2.40, Ni54 2.46, Ni36 2.47, Ni38 2.47, Ni49 2.56, Ni51 2.63, Al44 2.79, Al63 2.85, Al41 2.96, Al59 2.98", "Al59": "Cl66 2.30, Ni53 2.40, Ni51 2.46, Ni40 2.47, Ni38 2.47, Ni56 2.56, Ni54 2.63, Al43 2.79, Al61 2.85, Al46 2.96, Al57 2.98", "Cl65": "Al57 2.30, Ni51 2.41, Ni49 2.52", "Cl66": "Al59 2.30, Ni54 2.41, Ni56 2.51"}, "bader_charges_e": {"Al57": 1.84, "Al59": 1.84, "Cl65": -0.72, "Cl66": -0.72, "sum over the atoms from the gas": -1.45}, "work_function_eV": 4.76, "dipole_e_Å": 0.14, "other_bonds_since_the_reactants": "Ni49–Cl65, Ni51–Cl65, Ni54–Cl66 and Ni56–Cl66 formed"}]}, "structures": {"about": "Positions in Å of the reacting groups and the atoms that hold them, with the vacuum along +z. The minima and saddles are r²SCAN+rVV10's. The slab is periodic in its plane, so two bonded atoms may be printed a cell apart.", "the path's start": "Ni49 2.86 4.04 11.94; Ni51 5.72 4.04 11.95; Ni54 5.71 8.08 11.94; Ni56 8.57 8.08 11.95; Al57 4.29 6.06 12.14; Al59 7.14 6.06 12.14; Cl65 5.40 5.77 16.18; Cl66 6.92 6.98 15.71", "the path's end": "Ni49 2.85 4.03 11.97; Ni51 5.69 4.00 11.98; Ni54 5.73 8.13 11.98; Ni56 8.58 8.10 11.97; Al57 4.23 6.18 12.08; Al59 7.20 5.94 12.08; Cl65 4.37 4.73 13.86; Cl66 7.07 7.40 13.85"}, "run_times": ["search for the step's paths with the learned potential PET-MAD and D3(BJ) (66 atoms): 434 s on 16 vCPUs (AMD EPYC).", "starts for a second search with the learned potential PET-MAD and D3(BJ) (66 atoms): 220 s on 8 vCPUs (AMD EPYC).", "searches for saddles and their ends with a learned potential, and not DFT (66 atoms): 72 s on one shared H100.", "r²SCAN+rVV10 relaxation, with the learned potential PET-MAD choosing the steps, 7 runs (64 to 66 atoms): 69 to 292 s each on 16 vCPUs (AMD EPYC, AMD EPYC 9755, Intel Xeon 6975P-C).", "r²SCAN+rVV10 single point, with a search for lower electronic states, 11 runs (64 to 66 atoms): 282 to 1,153 s each on 16 vCPUs (AMD EPYC, AMD EPYC 9755, Intel Xeon, Intel Xeon 6975P-C).", "r²SCAN+rVV10 relaxation of a molecule in the DFT code, with the learned potential PET-MAD choosing the steps (2 atoms): 10 s on 8 vCPUs (AMD EPYC).", "r²SCAN+rVV10 single point of a molecule in the DFT code, with a search for lower electronic states, 2 runs (2 atoms): 13 to 20 s each on 8 vCPUs (AMD EPYC).", "r²SCAN+rVV10 search for saddles and their ends in the DFT code, with the learned potential PET-MAD choosing the steps (66 atoms): 524 s on 16 vCPUs (AMD EPYC).", "rev-vdW-DF2 single point of a molecule in the DFT code, with a search for lower electronic states (2 atoms): 9 s on 8 vCPUs (AMD EPYC).", "RPBE single point of a molecule in the DFT code, with a search for lower electronic states (2 atoms): 5 s on 8 vCPUs (AMD EPYC).", "rev-vdW-DF2 single point, with a search for lower electronic states, 2 runs (64 to 66 atoms): 135 to 194 s each on 16 vCPUs (AMD EPYC, Intel Xeon).", "RPBE single point, with a search for lower electronic states, 2 runs (64 to 66 atoms): 190 to 401 s each on 16 vCPUs (Intel Xeon).", "r²SCAN+rVV10 force constants by finite differences in the DFT code, 2 runs (64 to 66 atoms): 213 to 475 s each on 16 vCPUs (Intel Xeon).", "r²SCAN+rVV10 force constants by finite differences in the DFT code (2 atoms): 23 s on 8 vCPUs (AMD EPYC)."]}